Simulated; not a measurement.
{"formula": "BiMg2ScO6", "space_group": "R3", "property": "large polarons", "method": {"name": "r²SCAN, by Fröhlich's model and Feynman's solution of it, from the band masses, the Born charges and the vibrations at Γ", "program": "dft", "known_error": "In our tests on six simple semiconductors and halides, the electrons' coupling lay within 20% of the value that follows from measurements in five (listed by Devreese, arXiv:cond-mat/0004497) and was half of it in CuCl (whose measured phonon we took from memory), and holes, edges of d or f bands and compounds of Pb, Bi or Po weren't tested."}, "notes": ["Spin–orbit coupling is left out. Where an edge is made of the levels of Bi, other than s levels, it can change that carrier's mass severalfold, and the other values change with the mass.", "Masses are in electron masses, at the polar phonons' energy from each band edge, and α is the Fröhlich coupling. The model leaves out short-range forces, which can trap a carrier whatever its α.", "Here k is in the reciprocal vectors of the cell that is given.", "The remaining notes are on the crystal's structure and ground state.", "The gap in r²SCAN is typically 20 to 30% too narrow, by our tests."], "values": {"electron_frohlich_coupling": 1.65, "electron_polaron_binding_meV": 127, "electron_polaron_mass_m_e": 0.91, "hole_frohlich_coupling": 4.38, "hole_polaron_binding_meV": 352, "hole_polaron_mass_m_e": null, "mean_longitudinal_polar_phonon_meV": 75}, "structure": {"cell": {"a": 5.294, "c": 14.24}, "sites": [["Bi", "3a", 0, 0, 0], ["Mg", "3a", 0, 0, 0.2075], ["Mg", "3a", 0, 0, 0.7069], ["Sc", "3a", 0, 0, 0.4955], ["O", "9b", 0.034, 0.6692, 0.7683], ["O", "9b", 0.0336, 0.3659, 0.2687]], "relaxed_in": "r²SCAN", "starting_structure": "a calculated one from the Alexandria database"}, "ground_state": {"method": "r²SCAN", "program": "dft", "energy_above_hull_meV_per_atom": 5, "magnetic_order": "none"}, "notes_on_the_results": {"notes": ["ε∞ is 4.37 and ε₀ is 13.6, and 1/ε∞ − 1/ε₀, as a mean over directions, is 0.155. The longitudinal polar modes that screen most lie between 47 and 85 meV.", "Electrons, at Γ: the conductivity mass is 0.66, and α uses ⟨√m⟩² = 0.62. Summed over the polar modes, α is 1.65, and with a mean phonon of 75 meV the length √(ħ/2mω) is 9.1 Å. The polaron is bound by 127 meV, and its mass is 0.91.", "Holes, at a point near k = (0.12, 0.22, 0.05): the conductivity mass is 5.0, and α uses ⟨√m⟩² = 4.4. Summed over the polar modes, α is 4.38, and with a mean phonon of 75 meV the length √(ħ/2mω) is 3.4 Å. The polaron is bound by 352 meV, and its mass is 19. With the band's anisotropy, the coupling adds to the polaron's mass, to first order, as α = 5.35 would in a round band. By direction and band, the masses run from about 1.3 to 12 or more, so one mass stands for them only roughly. So heavy a carrier, with so short a length, may really be a small polaron, which this model doesn't describe. Many carriers would lie further from the edge than the band was followed, so the conductivity mass and the polaron's mass are rough. The band is no ellipsoid, and by a rough estimate its warping could change the polaron's mass by over a fifth. So the polaron's mass counts as no value. Another valley at a point near k = (0, 0, 1.12), 0.06 eV further from the gap, is left out.", "Each band within 0.12 eV of an edge is calculated out to 0.4 Å⁻¹ from it, and interpolated smoothly between the calculated directions. The conductivity mass is from the carriers' mean squared speed in those bands, by Boltzmann's weights. Their kT is set to two fifths of the phonons' energy, so that a parabolic band's current would be carried at that energy.", "For the coupling and the range of masses, a band is taken as a parabola in each direction, which understates α and the polaron's mass where it flattens further out. Where it doesn't reach the phonons' energy, the parabola is fitted where it comes nearest to that, and is rough. In the coupling, a split-off band counts by its Boltzmann factor at 300 K, or is left out if it's over 0.04 eV away and flat in some direction. A polaron's mass is the conductivity mass times the factor that Feynman's whole solution gives for the ellipsoid that best fits its band."]}, "run_times": {"this_property": ["r²SCAN DFPT Γ-point phonons, permittivity and Born charges with their ground state (10 atoms, 5×5×5 k-mesh, further k-points of its own for the field's response): 22 s on 16 vCPUs (AMD EPYC).", "r²SCAN single point with band energies, 4 runs (10 atoms, 98 k-points): from 6 s (bands at 1 k-point) to 14 s (bands at 77 k-points) on 4 vCPUs (AMD EPYC), summing to 34 s.", "r²SCAN single point with band energies (10 atoms, 98 k-points, bands at 393 k-points): 17 s on 16 vCPUs (AMD EPYC).", "Together these used 13 vCPU-minutes."]}}